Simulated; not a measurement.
{"formula": "BaEr2ZnO5", "space_group": "Pnma", "property": "formation and cohesive energy", "units": {"formation energy": "eV per atom"}, "notes": ["The measured volume is a single paper's, mostly at room temperature, and other papers' can differ from it by 1 or 2%.", "These energies are for 0 K, without zero-point motion, and without spin–orbit coupling unless their method names it.", "The starting structure is a measured one from the Crystallography Open Database, with 36 atoms in the primitive cell.", "Our PAW files hold the 4f electrons of Er in the core, as those of a trivalent ion, so its 4f moments and levels are left out unless a method treats that shell by name.", "A method without structure_from relaxed the crystal itself. Its time sums all of its runs on this crystal, with any search of magnetic orders. A method with structure_from starts from that ground state, whose runs its time leaves out, and so does one with relaxed_again_from, which then relaxes the crystal by its own method. Runs on elements and free atoms, which many crystals share, are mostly left out too. Machines differ, so like runs' times can differ severalfold. K-points are counted before symmetry."], "calculated": {"the local density approximation": [{"method": "LDA", "program": "dft", "notes": ["Its PAW files were made for PBE, and in tests two programs' LDA formation energies typically differed by 0.01 eV per atom, and by 0.02 in oxides."], "values": {"formation energy": -3.287}, "volume_above_measured_percent": -6.5, "vCPU_hours": 0.42, "longest_run": "LDA single point (36 atoms, 24 k-points, spin-polarised): 77 s on 4 vCPUs (Intel Xeon)"}], "GGAs": [{"method": "BLYP", "program": "dft", "values": {"formation energy": -2.99}, "volume_above_measured_percent": 4.8, "vCPU_hours": 0.67, "longest_run": "BLYP single point (36 atoms, 80 k-points): 73 s on 4 vCPUs (Intel Xeon)"}, {"method": "PBE", "program": "dft", "values": {"formation energy": -2.889}, "volume_above_measured_percent": 0.9, "vCPU_hours": 0.72, "longest_run": "PBE relaxation (36 atoms, 24 k-points, 9 steps): 62 s on 16 vCPUs (AMD EPYC)"}, {"method": "PBEsol", "program": "dft", "values": {"formation energy": -3.01}, "volume_above_measured_percent": -3.4, "vCPU_hours": 0.65, "longest_run": "PBEsol single point (36 atoms, 24 k-points, spin-polarised): 83 s on 4 vCPUs (Intel Xeon)"}, {"method": "revPBE", "program": "dft", "values": {"formation energy": -2.726}, "volume_above_measured_percent": 3.3, "vCPU_hours": 0.96, "longest_run": "revPBE relaxation (36 atoms, 24 k-points, 7 steps): 2.1 min on 16 vCPUs (AMD EPYC)"}, {"method": "RPBE", "program": "dft", "values": {"formation energy": -2.706}, "volume_above_measured_percent": 4.2, "vCPU_hours": 0.95, "longest_run": "RPBE relaxation (36 atoms, 24 k-points, 7 steps): 2.1 min on 16 vCPUs (AMD EPYC)"}], "GGAs with dispersion forces": [{"method": "PBE+D3", "program": "dft", "values": {"formation energy": -2.991}, "volume_above_measured_percent": -1.3, "vCPU_hours": 0.75, "longest_run": "PBE+D3 single point (36 atoms, 24 k-points, spin-polarised): 84 s on 4 vCPUs (Intel Xeon)"}, {"method": "revPBE+D3", "program": "dft", "values": {"formation energy": -2.916}, "volume_above_measured_percent": -1.0, "vCPU_hours": 0.6, "longest_run": "revPBE+D3 single point with band energies (36 atoms, 24 k-points, bands at 15 k-points): 56 s on 4 vCPUs (Intel Xeon)"}], "meta-GGAs": [{"method": "r²SCAN+D3", "program": "dft", "values": {"formation energy": -3.268}, "volume_above_measured_percent": -2.8, "vCPU_hours": 0.37, "longest_run": "r²SCAN+D3 single point with band energies (36 atoms, 24 k-points, bands at 4 k-points): 28 s on 4 vCPUs (Intel Xeon)"}], "hybrid functionals": [{"method": "HSE06+D3", "program": "dft", "values": {"formation energy": -3.15}, "volume_above_measured_percent": -4.6, "vCPU_hours": 4.4, "longest_run": "HSE06+D3 relaxation (36 atoms, 8 k-points, 6 steps): 9.9 min on 16 vCPUs (Intel Xeon)"}, {"method": "r²SCAN0", "program": "dft", "values": {"formation energy": -3.252}, "volume_above_measured_percent": -3.0, "vCPU_hours": 6.6, "longest_run": "r²SCAN0 relaxation (36 atoms, 8 k-points, 6 steps): 17 min on 16 vCPUs (AMD EPYC)"}]}}